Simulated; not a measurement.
{"formula": "La4FeSb2S10", "space_group": "Pbcm", "property": "each d shell's own U and V, and the gap and moments with them", "method": {"name": "linear response for U and V, starting from the crystal as relaxed in HSE06", "program": "dft", "settings": {"element": "Fe"}, "run_in": "PBEsol+U+V", "as_run": ["The DFT code calculated U and V by linear response in PBEsol, in the ground state's magnetic order and with no atom moved, and repeated that until they were self-consistent."], "by_quantity": ["band gap, spin moment of Fe: PBEsol with its own U and V"], "in_general": "U, the repulsion within a d shell, and V, that with the ligands' p shells, come from their occupations' response to shifted levels, self-consistently in PBEsol, on the ground state's structure and magnetic order. A U belongs to its functional and orbitals, here the 2+ ions'. Gaps missed measured ones by 0.7 eV on average. A 3d oxide's valence top can be falsely O p, as in LiCoO₂. The DFT code calculates the states, their responses and each U and V. Our own scripts take means, gaps and orbitals' shares from its outputs, and the middle of any V that it gives only as a range.", "caveats": ["U and V are calculated, but the orbitals on which they act were chosen here partly for giving gaps nearer to some measured ones, perhaps including this crystal's."]}, "notes": ["The DFT code calculated U and V by linear response in PBEsol, in the ground state's magnetic order and with no atom moved, and repeated that until they were self-consistent."], "structure": {"cell": {"a": 15.04, "b": 7.639, "c": 13.383}, "sites": [["La", "4c", 0.1235, 0.25, 0], ["La", "4c", 0.6263, 0.25, 0], ["La", "4d", 0.1902, 0.621, 0.25], ["La", "4d", 0.4371, 0.3767, 0.25], ["Fe", "4c", 0.3765, 0.25, 0], ["Sb", "4d", 0.0371, 0.9573, 0.25], ["Sb", "4d", 0.285, 0.0471, 0.25], ["S", "4d", 0.1256, 0.2364, 0.25], ["S", "4d", 0.3734, 0.7619, 0.25], ["S", "8e", 0.0438, 0.5743, 0.1055], ["S", "8e", 0.2092, 0.5848, 0.6058], ["S", "8e", 0.2903, 0.0741, 0.6024], ["S", "8e", 0.4656, 0.0864, 0.1054]], "relaxed_in": "HSE06", "starting_structure": "a measured one from the Crystallography Open Database"}, "values": {"mean_U_by_linear_response_in_eV": 6.62, "mean_V_to_the_ligands_by_linear_response_in_eV": 0.56, "band_gap_by_PBEsol+U+V_in_eV": 1.84, "largest_moment_of_an_atom_by_PBEsol+U+V_in_μB": 3.4, "d_share_of_the_valence-band_top_by_PBEsol+U+V_in_%": 4}, "notes_on_the_results": {"notes": ["U: Fe 6.62 eV. V: Fe–S 0.56 eV at 2.31 Å.", "Raising the d levels of one Fe atom drives electrons out of its shell at 0.130 per eV with the potential held, and at 0.0715 once the other electrons have responded. U is roughly the difference of those two rates' reciprocals.", "Occupations of the natural d orbitals, out of 1: Fe, 6.24 electrons, majority 0.99 × 5 and minority 0.96, 0.10 × 3, 0.06.", "Band gap: U and V give 1.84 eV, the same U alone gives 1.84 eV, and plain PBEsol gives 0.10 eV.", "Moments within atomic spheres, with U and V, with the same U alone and with neither, in turn: Fe 3.40, 3.43 and 3.04 μB.", "Within 0.3 eV of the k-mesh's band edges, the valence band is 77% S p, 4% Fe d and 4% Sb p, and the conduction band 23% Sb p, 14% S p, 5% Fe d and 58% other orbitals. Here d is counted on the 2+ ions' orbitals, and the other orbitals are all the rest, such as s bands and the other cations' empty shells."]}, "run_times": {"this_calculation": ["PBEsol+U+V self-consistent Hubbard parameters by DFPT with ground states and bands (68 atoms, 2 k-points, 2-point q-mesh, spin-polarised): 83 min on 60 vCPUs (Intel Xeon)."]}}